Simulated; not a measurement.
{"material": "amorphous SiO₂/largely crystalline HfO₂ with an oxide layer of 75% Sc and 25% V", "family": "dipole layers between amorphous silica and largely crystalline hafnia", "design": {"dopant": "V", "codopant": "Sc", "share": 75}, "added_cations_1e14_per_cm2": {"Sc": 5.44, "V": 1.81}, "method": "Learned potentials made this structure. NEP89 quenched the two films, and PET-MAD relaxed them, and then, with every mass set to 25 u, melted the middle of the stack at 5000 K, held it at 3200 K for 4.5 ps, cooled it to 1400 K in 9 ps and then to 100 K, and relaxed it. r²SCAN at 500 eV (PAW, Γ point, dipole correction) then relaxed it for up to 12 steps, towards 0.12 eV/Å. Atoms tagged 0 stayed where the potentials put them, and those tagged 2 moved as one body. The undoped stacks' and crystalline oxides' values were calculated beforehand in the DFT code, with the same PAW files. A threshold shift is the vacuum step of a blank, which is the same stack with a layer of HfO₂, less this stack's.", "check_against_measurements": "This method missed its check: for six elements, differences between mean shifts were 0.32 V off, where 0.25 was allowed and predicting no change gives 0.44. That supports a large change's direction, and not its size. The other quantities are unchecked. Measured with Sc alone, in other stacks: −0.05 V for a whole film of its oxide, with fixed charge taken out (Adachi et al., ECS Transactions 11(4), 157, 2007). No measured shift was compared for V.", "limits": "There is no silicon channel, gate metal or fixed charge, and the layer was put at the interface by hand. The potentials have no explicit long-range electrostatics. PET-MAD's energies favour large dipoles more than r²SCAN's do, so it probably exaggerates differences between layers. The slab's free faces can set its gap. The melt's height is fixed by an assumed volume for each oxide, which the added thickness mostly repeats.", "note": "This is one small glass. Its step scatters from glass to glass by 0.6 to 1.2 V, depending on the layer, so only the mean of many is a prediction. A state's shares are as the DFT code divides it among the atoms, and another division would give other shares.", "zero_of_the_shifts": "The blank only adds HfO₂ to HfO₂, which should shift nothing, yet its vacuum step lies 0.26 ± 0.05 V from that of the stack with no layer, for an unknown cause. So the zero of these shifts is unsure by about that much, and those from the blank were mostly more negative than the measured ones. This layer's mean shift is negative from the blank and positive from the stack with no layer, so the calculation doesn't show which way it moves a threshold.", "threshold_shift_of_all_cells_V": {"mean": -0.195, "standard_error": 0.083, "cells": 126, "mean_from_the_stack_with_no_layer": 0.074}, "r2SCAN": {"vacuum_step_hafnia_less_silica_eV": -1.058, "slab_gap_eV": 2.094, "highest_filled_state_shares": {"O": 0.95, "Si": 0.0, "Hf": 0.05, "Sc": 0.0, "V": 0.0}, "lowest_empty_state_shares": {"O": 0.25, "Si": 0.0, "Hf": 0.01, "Sc": 0.02, "V": 0.71}, "threshold_shift_V": 0.31, "largest_force_left_eV_per_angstrom": 0.388, "dopants": {"Sc": {"effective_coordination_number": 4.76, "oxygen_bond_angstrom": 2.058, "share_of_its_oxygens_on_Si": 0.25, "share_of_its_oxygens_on_Hf": 0.75}, "V": {"effective_coordination_number": 4.03, "oxygen_bond_angstrom": 1.733, "share_of_its_oxygens_on_Si": 0.33, "share_of_its_oxygens_on_Hf": 0.44}}, "Si_O_Si_bridges": 41, "oxygens_on_one_Si": 14, "O_O_bonds": 0}, "structure_from_the_learned_potentials": {"cell_angstrom": [10.5, 10.5, 29.0], "elements": "O Si Si O Si Si O O O O O O O O Si Si O Si O O Si O Si O O O O O O O O O Si Si Si Si O Si O O O O O O O O O Si Si Si O O Si O Si Si Si O O Si O Si O O O O O O O O Si O O O O Hf O Hf Hf O O Hf O O Hf O O O O O O O O O Hf O O O O Hf Hf O Hf Hf Hf O O Hf O Hf O O Hf Hf Hf O Hf O Hf Hf O Hf O O O O O O O O O O O O Hf O O Hf O O Hf Hf O O O O Sc Sc O O V Sc O Sc Sc O O O V O O O O Sc O O", "tags": "0011110101001001111010101000011110000011100111111000010001011110000010012121122121112112222211121212122112222122222112121111111221211112222112121111111111111111111111", "positions_angstrom": [[3.792, 8.636, 7.662], [7.759, 6.128, 5.929], [9.703, 1.123, 9.421], [4.063, 4.878, 15.586], [0.204, 8.635, 8.981], [2.14, 9.434, 11.076], [2.529, 9.743, 5.733], [4.049, 5.076, 9.83], [0.84, 8.974, 7.536], [9.72, 7.355, 8.995], [9.82, 1.981, 8.065], [0.315, 0.647, 6.045], [1.414, 8.416, 10.055], [5.934, 2.507, 5.639], [5.158, 8.145, 8.403], [5.556, 4.252, 15.897], [8.009, 3.446, 11.743], [3.153, 1.206, 9.074], [1.779, 1.872, 12.396], [5.305, 6.587, 8.021], [0.659, 0.776, 13.002], [7.894, 6.068, 7.54], [4.85, 5.124, 11.247], [7.062, 10.428, 5.593], [6.687, 3.281, 9.399], [6.581, 5.103, 5.481], [7.075, 1.338, 7.791], [5.059, 8.904, 5.356], [7.426, 7.683, 5.52], [5.068, 8.322, 9.997], [3.295, 8.734, 11.946], [5.862, 1.254, 10.628], [7.482, 4.242, 10.436], [0.003, 4.905, 6.068], [1.467, 10.311, 6.818], [2.9, 5.617, 5.862], [6.392, 8.9, 7.661], [5.436, 4.038, 5.946], [4.515, 3.793, 12.066], [4.46, 6.518, 11.965], [8.287, 1.143, 10.155], [0.161, 3.307, 5.915], [8.515, 2.015, 5.742], [6.431, 5.36, 10.927], [1.004, 9.971, 12.099], [0.254, 1.908, 10.368], [2.757, 2.549, 9.992], [6.149, 8.537, 14.033], [6.13, 1.77, 9.063], [7.073, 1.446, 6.172], [10.377, 5.223, 7.667], [4.625, 1.343, 8.37], [3.629, 8.592, 6.026], [8.76, 4.972, 9.776], [6.535, 8.962, 6.022], [9.963, 1.967, 6.445], [4.356, 5.309, 8.286], [6.645, 6.554, 18.667], [9.2, 5.596, 5.347], [1.465, 2.715, 11.02], [2.991, 0.092, 10.268], [4.726, 8.067, 11.567], [10.002, 10.04, 9.356], [1.372, 5.433, 5.394], [4.016, 4.548, 5.275], [2.956, 5.472, 7.488], [5.168, 4.098, 7.562], [2.117, 0.875, 7.892], [6.186, 1.653, 13.222], [3.246, 7.139, 5.454], [9.157, 5.873, 8.52], [5.934, 8.75, 12.408], [4.323, 7.387, 23.725], [4.791, 7.846, 14.525], [0.826, 10.202, 23.68], [7.979, 7.925, 18.138], [9.132, 6.902, 16.738], [0.825, 3.582, 22.19], [4.326, 8.833, 22.203], [0.605, 3.525, 14.371], [6.077, 4.997, 21.708], [1.228, 2.496, 18.447], [7.496, 3.754, 19.788], [3.908, 0.746, 13.738], [4.324, 3.581, 22.192], [9.772, 8.933, 18.064], [0.85, 9.015, 20.174], [6.077, 10.247, 21.718], [0.824, 4.947, 23.665], [7.823, 10.201, 23.679], [7.827, 4.948, 23.665], [2.575, 4.996, 21.709], [1.867, 8.627, 15.488], [1.34, 6.578, 18.894], [2.431, 10.183, 19.65], [7.822, 2.143, 23.721], [1.439, 6.094, 16.201], [7.822, 7.388, 23.724], [6.824, 4.999, 15.305], [6.074, 6.243, 23.295], [7.409, 2.47, 18.222], [4.323, 2.141, 23.723], [0.825, 8.835, 22.205], [3.144, 7.073, 15.25], [7.792, 1.561, 12.027], [2.576, 2.467, 21.908], [9.575, 7.72, 21.913], [7.825, 8.834, 22.204], [9.574, 10.247, 21.723], [5.84, 4.943, 19.619], [6.074, 7.72, 21.912], [2.574, 10.248, 21.721], [9.574, 6.242, 23.295], [9.573, 1.0, 23.304], [2.574, 6.243, 23.295], [2.924, 1.315, 18.585], [2.011, 4.182, 15.909], [0.825, 2.144, 23.72], [9.734, 10.219, 19.64], [6.074, 0.996, 23.302], [4.249, 6.314, 19.692], [0.835, 7.655, 17.38], [6.413, 9.08, 17.87], [4.345, 9.31, 19.88], [8.164, 0.954, 19.258], [2.559, 2.22, 16.106], [8.303, 2.277, 16.497], [9.574, 2.468, 21.91], [4.329, 10.199, 23.677], [4.28, 3.76, 20.07], [4.326, 4.947, 23.665], [2.056, 9.327, 17.859], [1.059, 3.752, 19.999], [0.723, 1.04, 19.796], [2.537, 5.177, 19.613], [9.576, 4.996, 21.708], [6.073, 2.468, 21.909], [7.823, 3.582, 22.191], [2.575, 7.722, 21.913], [0.453, 0.921, 17.15], [2.099, 0.102, 16.193], [2.575, 0.998, 23.303], [7.946, 8.93, 20.018], [0.825, 7.388, 23.724], [3.721, 7.26, 17.059], [2.731, 3.985, 17.911], [4.219, 2.33, 17.476], [6.322, 10.312, 19.55], [6.276, 10.044, 14.705], [9.865, 5.725, 13.52], [0.733, 4.804, 13.227], [10.072, 2.07, 15.765], [0.305, 3.544, 16.946], [4.84, 7.788, 18.484], [4.549, 1.854, 12.062], [0.865, 0.617, 14.591], [7.496, 7.757, 14.364], [5.749, 1.411, 18.455], [5.148, 0.885, 14.836], [9.567, 1.188, 12.92], [2.12, 5.558, 13.827], [5.748, 4.0, 17.577], [4.239, 0.346, 16.243], [8.394, 6.196, 15.015], [5.366, 2.605, 15.594], [1.057, 4.2, 11.538]]}, "structure_after_r2SCAN": {"cell_angstrom": [10.5, 10.5, 29.0], "elements": "O Si Si O Si Si O O O O O O O O Si Si O Si O O Si O Si O O O O O O O O O Si Si Si Si O Si O O O O O O O O O Si Si Si O O Si O Si Si Si O O Si O Si O O O O O O O O Si O O O O Hf O Hf Hf O O Hf O O Hf O O O O O O O O O Hf O O O O Hf Hf O Hf Hf Hf O O Hf O Hf O O Hf Hf Hf O Hf O Hf Hf O Hf O O O O O O O O O O O O Hf O O Hf O O Hf Hf O O O O Sc Sc O O V Sc O Sc Sc O O O V O O O O Sc O O", "tags": "0011110101001001111010101000011110000011100111111000010001011110000010012121122121112112222211121212122112222122222112121111111221211112222112121111111111111111111111", "positions_angstrom": [[3.792, 8.636, 7.662], [7.759, 6.128, 5.929], [9.77, 1.144, 9.447], [4.468, 4.656, 15.653], [0.215, 8.624, 8.984], [2.169, 9.367, 11.036], [2.529, 9.743, 5.733], [4.078, 5.065, 9.836], [0.84, 8.974, 7.536], [9.696, 7.37, 8.982], [9.82, 1.981, 8.065], [0.315, 0.647, 6.045], [1.426, 8.337, 10.038], [5.934, 2.507, 5.639], [5.158, 8.145, 8.403], [5.962, 3.978, 15.896], [8.097, 3.46, 11.764], [3.173, 1.166, 9.062], [2.008, 1.766, 12.329], [5.305, 6.587, 8.021], [0.884, 0.724, 13.0], [7.894, 6.068, 7.54], [4.89, 5.08, 11.249], [7.062, 10.428, 5.593], [6.727, 3.242, 9.426], [6.581, 5.103, 5.481], [7.075, 1.338, 7.791], [5.059, 8.904, 5.356], [7.426, 7.683, 5.52], [5.068, 8.309, 9.985], [3.313, 8.679, 11.927], [5.847, 1.205, 10.6], [7.525, 4.212, 10.446], [0.003, 4.905, 6.068], [1.467, 10.311, 6.818], [2.9, 5.617, 5.862], [6.392, 8.9, 7.661], [5.436, 4.038, 5.946], [4.584, 3.73, 12.056], [4.529, 6.484, 11.974], [8.379, 1.136, 10.246], [0.161, 3.307, 5.915], [8.515, 2.015, 5.742], [6.47, 5.322, 10.93], [1.036, 9.924, 12.051], [0.32, 1.955, 10.386], [2.823, 2.524, 9.926], [6.483, 8.398, 13.867], [6.117, 1.755, 9.068], [7.073, 1.446, 6.172], [10.377, 5.223, 7.667], [4.625, 1.343, 8.37], [3.629, 8.592, 6.026], [8.785, 4.952, 9.764], [6.535, 8.962, 6.022], [9.963, 1.967, 6.445], [4.356, 5.309, 8.286], [7.236, 6.21, 18.746], [9.2, 5.596, 5.347], [1.61, 2.67, 11.008], [2.988, 0.017, 10.206], [4.748, 8.031, 11.547], [10.083, 10.063, 9.377], [1.372, 5.433, 5.394], [4.016, 4.548, 5.275], [2.956, 5.472, 7.488], [5.168, 4.098, 7.562], [2.117, 0.875, 7.892], [6.394, 1.561, 13.218], [3.246, 7.139, 5.454], [9.157, 5.873, 8.52], [5.943, 8.752, 12.35], [5.001, 6.925, 23.752], [5.305, 7.583, 14.604], [1.504, 9.739, 23.707], [8.529, 7.511, 18.033], [8.988, 6.602, 16.391], [1.503, 3.119, 22.217], [5.004, 8.371, 22.23], [1.196, 3.458, 14.464], [6.755, 4.534, 21.736], [1.778, 2.103, 18.495], [8.15, 3.343, 19.772], [4.155, 0.569, 13.843], [5.002, 3.118, 22.219], [10.46, 8.287, 18.093], [1.573, 8.592, 20.146], [6.755, 9.784, 21.746], [1.502, 4.485, 23.692], [8.501, 9.739, 23.707], [8.505, 4.486, 23.692], [3.253, 4.533, 21.736], [2.487, 8.483, 15.353], [2.012, 6.147, 19.128], [3.092, 9.91, 19.702], [8.5, 1.681, 23.748], [1.917, 5.908, 16.304], [8.5, 6.926, 23.751], [7.108, 4.672, 15.067], [6.752, 5.781, 23.322], [8.05, 2.057, 18.232], [5.001, 1.679, 23.75], [1.503, 8.373, 22.232], [3.588, 6.88, 15.208], [8.05, 1.586, 12.129], [3.254, 2.004, 21.935], [10.253, 7.258, 21.941], [8.503, 8.372, 22.231], [10.252, 9.785, 21.751], [6.507, 4.56, 19.642], [6.752, 7.258, 21.939], [3.252, 9.785, 21.748], [10.252, 5.78, 23.322], [10.251, 0.538, 23.331], [3.252, 5.781, 23.322], [3.56, 1.127, 18.838], [2.477, 3.974, 16.106], [1.503, 1.681, 23.747], [10.36, 9.681, 19.64], [6.752, 0.534, 23.329], [4.889, 5.907, 19.694], [1.82, 7.379, 17.693], [6.967, 8.709, 17.894], [4.985, 8.91, 19.888], [8.861, 0.501, 19.129], [2.998, 1.953, 16.277], [8.772, 2.024, 16.428], [10.252, 2.006, 21.937], [5.007, 9.737, 23.704], [4.966, 3.339, 20.08], [5.004, 4.485, 23.693], [2.704, 9.248, 17.84], [1.7, 3.315, 20.074], [1.288, 0.598, 19.782], [3.216, 4.725, 19.713], [10.254, 4.533, 21.735], [6.751, 2.006, 21.936], [8.502, 3.12, 22.218], [3.253, 7.259, 21.94], [0.918, 0.619, 17.126], [2.552, -0.11, 16.084], [3.253, 0.536, 23.33], [8.574, 8.558, 20.043], [1.503, 6.925, 23.751], [4.009, 7.107, 17.163], [3.313, 3.666, 17.982], [4.798, 2.043, 17.623], [6.965, 9.912, 19.565], [6.655, 9.871, 14.605], [10.222, 5.518, 13.5], [1.168, 4.745, 13.289], [10.57, 1.895, 15.796], [0.804, 3.277, 17.104], [5.411, 7.413, 18.499], [4.714, 1.776, 12.142], [1.235, 0.502, 14.549], [7.866, 7.613, 13.813], [6.371, 1.066, 18.495], [5.489, 0.67, 14.853], [9.836, 1.277, 13.025], [2.475, 5.691, 13.751], [6.28, 3.735, 17.555], [4.719, 0.099, 16.298], [8.528, 5.994, 14.653], [5.727, 2.345, 15.624], [1.34, 4.152, 11.592]]}, "run_times": ["melt and quench of 2 cells with the learned potential PET-MAD, 64 runs (166 atoms): 2,687 to 6,491 s each on 4 vCPUs (AMD EPYC, Intel Xeon).", "r²SCAN relaxation, 128 runs (166 atoms): 112 to 1,077 s each on 16 vCPUs (AMD EPYC, Intel Xeon).", "HSE06 single point, 4 runs (166 atoms): 555 to 1,062 s each on 16 vCPUs (AMD EPYC, Intel Xeon)."]}